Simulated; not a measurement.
{"formula": "Zr2RuPt5", "space_group": "Pbam", "property": "electric field gradients and quadrupole couplings", "method": {"name": "r²SCAN", "program": "dft", "known_error": "These runs use's own PAW data, which differ from the ground state's."}, "notes": ["The gradients are for atoms at rest. Vzz is the tensor's principal value of largest size. A coupling is the size of eQVzz/h, for the isotope's tabulated quadrupole moment Q (Stone, IAEA, INDC(NDS)-0833, 2021). A site's number counts its element's sites in the structure's order.", "Spin–orbit coupling is left out, which can move the gradients at and beside Pt. In our tests it moved some heavy elements' by next to nothing, and Bi's in Bi₂Se₃ by over half."], "caution": "Some of these results are doubtful; see the notes after them.", "values": {"sites": {"Zr": {"Vzz_1e21_V_per_m2": 0.38, "asymmetry": 0.58, "isotope": "91Zr", "quadrupole_coupling_size_MHz": 1.61, "highest_NQR_line_MHz": 0.455}, "Ru": {"Vzz_1e21_V_per_m2": -3.44, "asymmetry": 0.01, "isotope": "101Ru", "quadrupole_coupling_size_MHz": 38.3, "highest_NQR_line_MHz": 11.5}, "Pt1": {"Vzz_1e21_V_per_m2": -7.22, "asymmetry": 0.08, "Vzz_axis": "at 47° to its shortest bond (to Pt)"}, "Pt2": {"Vzz_1e21_V_per_m2": -5.5, "asymmetry": 0.32, "Vzz_axis": "along c"}, "Pt3": {"Vzz_1e21_V_per_m2": -6.13, "asymmetry": 0.01, "Vzz_axis": "at 45° to its shortest bond (to Pt)"}}}, "structure": {"cell": {"a": 5.681, "b": 11.371, "c": 3.969}, "sites": [["Zr", "4g", 0.2387, 0.1212, 0], ["Ru", "2b", 0, 0, 0.5], ["Pt", "2d", 0, 0.5, 0.5], ["Pt", "4g", 0.2476, 0.3764, 0], ["Pt", "4h", 0.0072, 0.7508, 0.5]], "relaxed_in": "r²SCAN", "starting_structure": "a guess, made by putting other elements into another crystal's structure, and relaxing or resizing it with learned potentials"}, "ground_state": {"method": "r²SCAN", "program": "dft", "energy_above_hull_meV_per_atom": 6, "magnetic_order": "none"}, "notes_on_the_results": {"notes": ["At Pt1, a coarser mesh of k-points changes the gradient by 7%.", "At Pt3, a coarser mesh of k-points changes the gradient by 6%.", "By Löwdin's projections in the DFT code, Pt1's d orbitals hold 8.92 electrons, and dxy + dx²−y² − (dxz + dyz)/2 − dz² is +0.02, with z along the axis of Vzz; Pt2's d orbitals hold 8.92 electrons, and dxy + dx²−y² − (dxz + dyz)/2 − dz² is +0.02, with z along the axis of Vzz; Pt3's d orbitals hold 8.94 electrons, and dxy + dx²−y² − (dxz + dyz)/2 − dz² is +0.03, with z along the axis of Vzz. These counts move charge from anions to cations, so they compare only between sites with like neighbours, and to about 0.03 electron. A positive imbalance makes Vzz more positive, but uneven p orbitals, which aren't counted, often outweigh it.", "The gradient at Pt1, Pt2 and Pt3 is what is left of large parts that cancel.", "At Zr and Ru, a coarser mesh of k-points may change the gradient by up to a quarter, or by 0.04 × 10²¹ V/m² where it is small.", "We haven't compared a gradient at Pt1, Pt2 and Pt3 with measurement, so the known error doesn't cover it."]}, "run_times": {"this_property": ["r²SCAN single point with electric field gradients (16 atoms, 704 k-points): 3.8 min on 4 vCPUs (Intel Xeon).", "r²SCAN single point with electric field gradients on a coarser k-mesh as a check (16 atoms, 324 k-points): 70 s on 4 vCPUs (Intel Xeon).", "r²SCAN single point (16 atoms, 324 k-points): 46 s on 16 vCPUs (Intel Xeon).", "Together these used 32 vCPU-minutes."]}}